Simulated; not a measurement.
{"formula": "NaBa3US6", "space_group": "R-3c", "property": "refractive index and optical absorption", "method": {"name": "r²SCAN+rVV10 by independent particles, moved to HSE06's gap, without excitons, local fields, phonons or spin–orbit coupling", "program": "dft", "known_error": "We have no test on magnets, and in our tests on 54 other crystals with direct gaps over 1.2 eV, it missed the refractive index measured below the gap by 3% on average."}, "notes": ["In a magnet one shift for all transitions is crude, and those within an ion's own shell, which colour many such crystals, are missing. With uranium, spin–orbit coupling could lower the edge by anything from almost nothing to about 1.2 eV, and no value from this spectrum is corrected for that. If p, d or f levels of uranium form a band edge, spin–orbit coupling mixes them, which can brighten a weak or forbidden transition, though not one that parity forbids. r²SCAN+rVV10 misplaces the f levels of uranium, so the transitions from or to them are unreliable.", "Spin–orbit coupling, which is left out, splits a partly filled f shell, and may change the gap and this spectrum markedly.", "The onsets share the error of HSE06's gap. We have no test on such magnets, and in our tests on four magnetic dioxides of actinides HSE06 missed the measured gap by 0.3 eV on average.", "Coordinates of k are in the reciprocal axes of the conventional cell.", "The remaining notes are on the crystal's structure and ground state.", "A partly filled 5f shell has several states in r²SCAN, and a calculation can end in one that is up to 0.1 eV per atom above the lowest, with another gap and another ranking of the magnetic orders.", "The ground state's moments on uranium are the spins alone, without the orbital moments that spin–orbit coupling brings. The real moments on uranium, and their order, may be quite different, or they may vanish.", "r²SCAN puts the filled 5f levels of uranium too high and the empty ones too low, so the real gap may be much wider than r²SCAN's.", "With spin–orbit coupling a gap in r²SCAN+rVV10 is usually too narrow, so it needn't be nearer the real one than the gap without.", "r²SCAN+rVV10 can choose the wrong magnetic order, or give one to a crystal that really has none."], "values": {"refractive_index_at_long_wavelengths": 2.22, "electronic_permittivity": 4.94, "refractive_index_at_589_nm": 2.34, "refractive_index_at_589_nm_by_polarisation": {"across c": 2.35, "along c": 2.32}, "birefringence_at_long_wavelengths": 0.028, "birefringence_at_589_nm": 0.032, "abbe_number": null, "onset_of_direct_absorption_at_1_per_μm_eV": 3.2, "onset_above_band_gap_eV": 0.49, "onset_of_direct_absorption_at_10_per_μm_eV": 3.47, "direct_absorption_at_589_nm_per_μm": 0, "efficiency_of_an_ideal_solar_cell_0.5_μm_thick_by_direct_absorption_percent": 2.5}, "structure": {"cell": {"a": 12.177, "c": 14.316}, "sites": [["Na", "6a", 0, 0, 0.25], ["Ba", "18e", 0.371, 0, 0.25], ["U", "6b", 0, 0, 0], ["S", "36f", 0.026, 0.186, 0.3932]], "relaxed_in": "r²SCAN+rVV10", "starting_structure": "a guess, made by putting other elements into another crystal's structure, and relaxing or resizing it with learned potentials"}, "ground_state": {"method": "r²SCAN+rVV10", "program": "dft", "energy_above_hull_meV_per_atom": 0, "magnetic_order": "antiferromagnetic"}, "notes_on_the_results": {"notes": ["Every transition is moved up by 1.22 eV, which makes the least direct gap 2.72 eV, as in HSE06. That is also its band gap.", "The transition across r²SCAN+rVV10's least direct gap, at the zone-boundary point k = (0.5, 0.5, 0), is forbidden or nearly so: its Kane energy 2|p|²/m is under 0.01 eV. The first transition at that point whose mean Kane energy is 1 eV or more lies 2.39 eV higher.", "Direct absorption that is under 1 per μm, but can still matter in a thick piece, begins at the least direct gap of 2.72 eV.", "The polarisations' onsets lie close together: their spread, from where one reaches 1 per μm to where all do, is 0.05 eV.", "Up to 10 eV, the mean ε₂, smoothed by 0.1 eV, has peaks of 3.8 at 3.9 eV, 5.8 at 6.4 eV and 6.3 at 8.8 eV.", "The mean index rises by 0.1032 from 656 to 486 nm, for an Abbe number of 13.0, which doesn't count, since the crystal absorbs at or near those wavelengths.", "Sunlight (AM1.5G) offers 3.8 mA/cm² above the band gap of 2.72 eV, of which a film 500 nm thick on a mirror, with no reflection at its front, absorbs 1.2. With only the radiative loss of a perfect absorber with that gap, a film's efficiency would be 2.5%.", "The remaining notes are on the crystal's structure and ground state.", "The spins lie 7.2 Å or more apart and hardly couple, so they would be paramagnetic at all but the lowest temperatures."]}, "run_times": {"this_property": ["HSE06 single point with band energies (22 atoms, 3×3×3 k-mesh, bands at 4 k-points, spin-polarised): 14 min on 16 vCPUs (Intel Xeon).", "HSE06 single point with band energies (22 atoms, 3×3×3 k-mesh, bands at 4 k-points, spin-polarised): 8.2 min on 32 vCPUs (Intel Xeon).", "PBEsol+U single point, 2 runs (22 atoms, 4 k-points, spin-polarised): 15 to 19 s each on 4 vCPUs (Intel Xeon).", "PBEsol+U search for the lowest filling of the orbitals (22 atoms, 4 k-points, spin-polarised, light settings): 19 s on 4 vCPUs (Intel Xeon).", "r²SCAN+rVV10 single point with independent-particle optics, 2 runs (22 atoms, 80 k-points, spin-polarised): 1.9 min (1 k-point for the optics, 88 empty bands) and 21 min (163 empty bands, k·p interpolation between the k-points) on 16 vCPUs (Intel Xeon).", "Together these used 14 vCPU-hours."]}}